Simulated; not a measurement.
{"formula": "La2AuInTe5", "space_group": "Cmc2_1", "property": "orbital make-up of the electronic states", "method": {"name": "r²SCAN+rVV10, with Löwdin's projections of the states", "program": "our DFT code", "known_error": "In our tests on 61 crystals, our DFT code and VASP agreed within 0.05 eV on a centre and 1 point on a share nine times in ten, but another choice of orbitals often changes a share by 10 to 60% of itself, and typically moves a centre by 0.1 eV, or by 0.3 for an early metal's d and 0.7 for a metal's p."}, "notes": ["Our DFT code projects the states on free atoms' orbitals, made orthogonal by Löwdin's method, and our own script averages over energy, so counts and shares are approximate.", "A shell's centre is the mean energy of the middle 80% of its filled states, over all its element's atoms, and its marks are the means around their 10% and 90% points. Its count includes its share of the bonds, so a formally empty shell has one too.", "Energies are from the valence-band top, and states are counted down to −12 eV, or −17 for La 5d, In 5s, In 5p, Te 5s and Te 5p. A shell may have gaps between its marks, so its centre is a mean and needn't be a level. Weight in a distant band can pull a mark far out, and the centre too.", "The shares of the highest filled and the lowest empty state are means over any states that are degenerate with them. Those within 0.3 eV can differ, since a flatter band nearby can outweigh that state.", "The rest of the states lies in shells that aren't named, such as most elements' outer s, or in no orbital, as between the atoms. Most metals' empty p shells aren't projected on, so their neighbours' counts and shares take in part of that weight.", "The d shell of La is wide enough to take in part of the neighbours' states, so its weight in the filled states can be too high.", "The f shell of La is empty in the free atom, so its count is mixed in from other states, and its weight in the filled states depends much on the projection.", "r²SCAN puts the empty f levels of La too low, so their share of the lowest empty states can be too high.", "These states are calculated without spin–orbit coupling, which would split Au 5d, In 5p and Te 5p.", "The remaining notes are on the crystal's structure and ground state.", "Without spin–orbit coupling, a narrow gap in r²SCAN+rVV10 of a compound of Sb, Te, Hg or Tl can be too wide as well as too narrow.", "With spin–orbit coupling a gap in r²SCAN+rVV10 is usually too narrow, so it needn't be nearer the real one than the gap without."], "caution": "The crystal's structure or ground state is in some doubt; see the notes after the results.", "values": {"filled_shells": {"La 5d": {"electrons_per_atom": 1.9, "centre_eV": null, "lower_mark_eV": null, "upper_mark_eV": -1.0}, "La 4f": {"electrons_per_atom": 0.2, "centre_eV": -1.5, "lower_mark_eV": -4.4, "upper_mark_eV": -0.4}, "Au 5d": {"electrons_per_atom": 9.7, "centre_eV": -4.37, "lower_mark_eV": -5.5, "upper_mark_eV": -2.2}, "In 5s": {"electrons_per_atom": 1.1, "centre_eV": -6.04, "lower_mark_eV": -11.4, "upper_mark_eV": -2.6}, "In 5p": {"electrons_per_atom": 1.8, "centre_eV": null, "lower_mark_eV": null, "upper_mark_eV": -1.3}, "Te 5s": {"electrons_per_atom": 1.7, "centre_eV": -10.99, "lower_mark_eV": -11.8, "upper_mark_eV": -8.2}, "Te 5p": {"electrons_per_atom": 4.4, "centre_eV": -2.41, "lower_mark_eV": -5.1, "upper_mark_eV": -0.8}}, "shares_within_0.3_eV_of_the_valence_band_top_percent": {"Te 5p": 75, "Au 5d": 7, "La 5d": 6, "La 4f": 5, "In 5p": 3, "Te 5s": 1, "In 5s": 1, "the rest": 4}, "shares_within_0.3_eV_of_the_conduction_band_bottom_percent": {"In 5s": 28, "Te 5p": 28, "La 5d": 21, "La 4f": 6, "Te 5s": 6, "In 5p": 3, "Au 5d": 1, "the rest": 6}, "shares_of_the_highest_filled_state_percent": {"Te 5p": 77, "Au 5d": 6, "La 5d": 5, "La 4f": 5, "In 5p": 1, "In 5s": 1, "Te 5s": 1, "the rest": 5}, "shares_of_the_lowest_empty_state_percent": {"In 5s": 33, "Te 5p": 30, "La 5d": 17, "Te 5s": 9, "La 4f": 3, "In 5p": 2, "Au 5d": 1, "the rest": 5}}, "structure": {"cell": {"a": 4.493, "b": 19.534, "c": 13.108}, "sites": [["La", "4a", 0, 0.1186, 0], ["La", "4a", 0, 0.126, 0.379], ["Au", "4a", 0, 0.2608, 0.5666], ["In", "4a", 0, 0.4139, 0.2102], ["Te", "4a", 0, 0.0374, 0.6028], ["Te", "4a", 0, 0.3032, 0.3471], ["Te", "4a", 0, 0.3105, 0.0343], ["Te", "4a", 0, 0.3691, 0.6892], ["Te", "4a", 0, 0.4958, 0.3944]], "relaxed_in": "r²SCAN+rVV10", "starting_structure": "a calculated one from the Alexandria database"}, "ground_state": {"method": "r²SCAN+rVV10", "program": "our DFT code", "energy_above_hull_meV_per_atom": 61, "magnetic_order": "none"}, "notes_on_the_results": {"notes": ["Part of La 5d lies far down, among the s bands, which pull its lower mark down to −8.9 eV, and can pull its centre too, which comes out at −2.81 eV, so neither is given as a value.", "Part of In 5p lies far down, among the s bands, which pull its lower mark down to −11.2 eV, and can pull its centre too, which comes out at −4.90 eV, so neither is given as a value.", "The remaining notes are on the crystal's structure and ground state.", "The ground state's band edges weren't searched for again with spin–orbit coupling, so its gap with that may be too wide."]}, "run_times": {"this_property": ["Our DFT code, r²SCAN+rVV10 single point with density of states (18 atoms, 147 k-points, 845-point k-mesh for the density of states): 3.9 min on 16 vCPUs (AMD EPYC)."]}}